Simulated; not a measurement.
{"formula": "TlPH2Se2", "space_group": "C2/m", "property": "electric field gradients and quadrupole couplings", "method": {"name": "r²SCAN+rVV10", "program": "dft", "known_error": "In our tests on 74 crystals, 83 quadrupole couplings of various elements lay typically 10% from the measured ones, and within 25% four times in five, though small ones can be far off."}, "notes": ["The gradients are for atoms at rest. Vzz is the tensor's principal value of largest size. A coupling is the size of eQVzz/h, for the isotope's tabulated quadrupole moment Q (Stone, IAEA, INDC(NDS)-0833, 2021). A site's number counts its element's sites in the structure's order.", "Spin–orbit coupling is left out, which can move the gradients at and beside Tl. In our tests it moved some heavy elements' by next to nothing, and Bi's in Bi₂Se₃ by over half.", "We haven't compared a gradient at Tl with measurement, so the known error doesn't cover it.", "Our tests had no ²H.", "The remaining notes are on the crystal's structure and ground state.", "The gap in r²SCAN+rVV10 is typically 20 to 30% too narrow, by our tests.", "With spin–orbit coupling a gap in r²SCAN+rVV10 is usually too narrow, so it needn't be nearer the real one than the gap without."], "caution": "The crystal's structure or ground state is in some doubt; see the notes after the results.", "values": {"sites": {"Tl": {"Vzz_1e21_V_per_m2": 9.32, "asymmetry": 0.51}, "P": {"Vzz_1e21_V_per_m2": 2.0, "asymmetry": 0.44}, "H": {"Vzz_1e21_V_per_m2": 1.61, "asymmetry": 0.04, "Vzz_axis": "towards a neighbouring P", "isotope": "2H", "quadrupole_coupling_size_MHz": 0.111, "highest_NQR_line_MHz": 0.084}, "Se1": {"Vzz_1e21_V_per_m2": 45.3, "asymmetry": 0.09}, "Se2": {"Vzz_1e21_V_per_m2": 45.4, "asymmetry": 0.16}}}, "structure": {"cell": {"a": 11.242, "b": 7.84, "c": 7.156, "beta": 125.91}, "sites": [["Tl", "4g", 0, 0.2567, 0], ["P", "4i", 0.3233, 0, 0.4279], ["H", "8j", 0.0815, 0.3601, 0.4547], ["Se", "4i", 0.158, 0, 0.4907], ["Se", "4i", 0.2524, 0, 0.0749]], "relaxed_in": "r²SCAN+rVV10", "starting_structure": "a calculated one, made by putting other elements into a structure from the Materials Project or the Crystallography Open Database and relaxing it with the learned potential PET-OMat"}, "ground_state": {"method": "r²SCAN+rVV10", "program": "dft", "energy_above_hull_meV_per_atom": 14, "magnetic_order": "none"}, "notes_on_the_results": {"notes": ["Among the atoms of H, Vzz lies along 2 different directions.", "The remaining notes are on the crystal's structure and ground state.", "The crystal's relaxation moved far from the starting structure."]}, "run_times": {"this_property": ["r²SCAN+rVV10 single point with electric field gradients (12 atoms, 144 k-points): 12 s on 16 vCPUs (Intel Xeon)."]}}